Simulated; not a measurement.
{"formula": "Nb2C", "space_group": "Pnma", "property": "phonon-limited electrical resistivity", "method": {"name": "Harmonic phonons and their coupling to the electrons by linear response in r²SCAN, without spin–orbit coupling, and then the Boltzmann equation, whose result our own script scales to the converged plasma energy", "program": "dft", "known_error": "In our tests it gave 0.35 to 1.6 times the measured resistivities of 37 compounds, and typically 0.85 times."}, "notes": ["The mesh of phonons stands for a supercell 12 Å wide. The electrons' smearing of 0.4 eV, with which the phonons were calculated, can hide a weak charge-density wave. For the sums over the Fermi surface, the phonons and their coupling were interpolated onto a much denser mesh.", "The resistivity that is given without an axis is the inverse of the conductivity's mean over directions, the mean free path is a mean too, and the plasma energy a root mean square.", "In our tests on 20 superconductors, λ in r²SCAN was typically 1.5 times the value inferred from experiment."], "values": {"resistivity_300K_microohm_cm": 36, "resistivity_by_axis_300K_microohm_cm": {"a": 41, "b": 41, "c": 30}, "resistivity_rise_300K_percent_per_K": 0.42, "resistivity_77K_microohm_cm": 3.7, "resistivity_of_8nm_wire_along_best_of_three_axes_300K_microohm_cm": 67, "current_weighted_mean_free_path_300K_nm": 13, "drude_lifetime_300K_fs": 27, "electronic_thermal_conductivity_by_wiedemann_franz_300K_W_per_m_K": 20, "plasma_energy_eV": 2.2, "plasma_energy_by_axis_eV": {"a": 2.1, "b": 2.1, "c": 2.5}, "root_mean_square_fermi_speed_1e6_m_per_s": 0.37, "states_of_both_spins_at_fermi_level_per_eV_per_atom": 0.2, "electron_phonon_coupling_lambda": 0.17, "transport_electron_phonon_coupling": 0.18, "phonon_energy_below_which_half_of_the_transport_coupling_lies_meV": 24, "phonon_energy_below_which_half_of_the_resistivity_at_77K_lies_meV": 21}, "measured": ["Measured on Nb2C (hcp, P63/mmc): resistivity 65 μΩ cm (298 K)."], "structure": {"cell": {"a": 10.973, "b": 3.093, "c": 4.976}, "sites": [["Nb", "4c", 0.0461, 0.25, 0.246], ["Nb", "4c", 0.2033, 0.25, 0.7348], ["C", "4c", 0.3757, 0.25, 0.4902]], "relaxed_in": "r²SCAN", "starting_structure": "a calculated one from the Materials Project"}, "ground_state": {"method": "r²SCAN", "program": "dft", "energy_above_hull_meV_per_atom": 0, "magnetic_order": "none"}, "notes_on_the_results": {"notes": ["In μΩ cm, the resistivity is 1207 times the transport coupling, λ_tr, over the square of the plasma energy in eV, times 0.86 for how fully 300 K excites the phonons, and times 0.99 for the rest: the current favours the states that scatter least, and the bands change within kT of the Fermi level. The rise with temperature and the value at 77 K are by Ziman's formula, which at 77 K lay 10 to 80% above the full Boltzmann equation in our tests.", "The wire is a square one along c, the best of three directions at right angles, whose walls scatter every electron diffusely. Wires in other directions may differ: in our two tests on cubic metals, they gave up to 7% more in NiAl, and about twice as much in ReO₃.", "The mean free path isn't scaled to the converged plasma energy, and its convergence with the mesh for the Fermi surface wasn't checked. With an eighth of the points on the mesh for the Fermi surface, the resistivity comes out 11% lower, and changes by up to 14% along single directions, and the wire's differs by 8%. That is usually mostly the coarser mesh's own error, and no error bar. The full mesh's density of states is within 3% of the converged one. The phonons' own mesh wasn't refined. At q = (0.5, 0, 0), q = (0.5, 0, 0.5), q = (0.5, 0.5, 0) and q = (0.5, 0.5, 0.5) in the reciprocal axes of the cell that is given, where a distortion would double the primitive cell, the phonons are merely interpolated, so an instability there could be missed."]}, "run_times": {"this_property": ["r²SCAN single point, 2 runs (12 atoms): 9 s (64 k-points) and 22 s (480 k-points) on 4 vCPUs (AMD EPYC).", "r²SCAN relaxation (12 atoms, 240 k-points, 3 steps): 6 s on 16 vCPUs (AMD EPYC).", "r²SCAN DFPT electron–phonon coupling with its ground state, Boltzmann resistivity and Eliashberg equations (12 atoms, 216 k-points, 8-point q-mesh, 4,096-point fine k- and q-mesh): 68 min on 60 vCPUs (Intel Xeon).", "Together these used 68 vCPU-hours."]}}